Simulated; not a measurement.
{"formula": "Ni2Rh4Pt3", "space_group": "C2/m", "property": "orbital make-up of the electronic states", "method": {"name": "r²SCAN, with Löwdin's projections of the states", "program": "our DFT code", "known_error": "In our tests on 61 crystals, our DFT code and VASP agreed within 0.05 eV on a centre and 1 point on a share nine times in ten, but another choice of orbitals often changes a share by 10 to 60% of itself, and typically moves a centre by 0.1 eV, or by 0.3 for an early metal's d and 0.7 for a metal's p."}, "notes": ["Our DFT code projects the states on free atoms' orbitals, made orthogonal by Löwdin's method, and our own script averages over energy, so counts and shares are approximate.", "A shell's centre is the mean energy of the middle 80% of its filled states, over all its element's atoms, and its marks are the means around their 10% and 90% points. Its count includes its share of the bonds, so a formally empty shell has one too.", "Energies are from the Fermi level, and states are counted down to −12 eV. A shell may have gaps between its marks, so its centre is a mean and needn't be a level. Weight in a distant band can pull a mark far out, and the centre too.", "Densities of states are of both spins, and are converged to about 5%, except beside narrow peaks and in dips. Those at the Fermi level are averaged over about 0.1 eV, so beside a steep edge they take in its tail.", "The rest of the states lies in shells that aren't named, such as most elements' outer s, or in no orbital, as between the atoms. Most metals' empty p shells aren't projected on, so their neighbours' counts and shares take in part of that weight.", "These states are calculated without spin–orbit coupling, which would split Pt 5d.", "The remaining notes are on the crystal's structure and ground state.", "The magnetic orders were compared without spin–orbit coupling, which is strong on Rh, and can change which is lowest.", "r²SCAN can give a metal moments that are too large, or that the real one lacks, and can choose the wrong order."], "structure": {"cell": {"a": 11.44, "b": 3.797, "c": 6.007, "beta": 108.46}, "sites": [["Ni", "4i", 0.3305, 0, 0.9993], ["Rh", "4i", 0.2213, 0, 0.3302], ["Rh", "4i", 0.4424, 0, 0.6682], ["Pt", "2a", 0, 0, 0], ["Pt", "4i", 0.1154, 0, 0.6751]], "relaxed_in": "r²SCAN", "starting_structure": "a calculated one from the Alexandria database"}, "values": {"filled_shells": {"Ni 3d": {"electrons_per_atom": 8.7, "centre_eV": -2.21, "lower_mark_eV": -4.3, "upper_mark_eV": -0.7}, "Rh 4d": {"electrons_per_atom": 8.2, "centre_eV": -2.89, "lower_mark_eV": -5.7, "upper_mark_eV": -0.6}, "Pt 5d": {"electrons_per_atom": 8.9, "centre_eV": -3.82, "lower_mark_eV": -6.0, "upper_mark_eV": -1.0}}, "states_at_the_fermi_level_per_eV_per_atom": 1.15, "mean_states_per_eV_per_atom_in_ranges_from_the_fermi_level": {"−1.5 to 0 eV": 1.43, "−0.3 to 0 eV": 1.18, "0 to 0.3 eV": 1.18, "0 to 1.5 eV": 0.8}, "shares_at_the_fermi_level_percent": {"Rh 4d": 49, "Pt 5d": 25, "Ni 3d": 21, "the rest": 5}, "states_at_the_fermi_level_per_eV_per_atom_of_its_element": {"Ni 3d": 1.1, "Rh 4d": 1.26, "Pt 5d": 0.85}}, "ground_state": {"method": "r²SCAN", "program": "our DFT code", "energy_above_hull_meV_per_atom": 38, "magnetic_order": "ferromagnetic"}, "notes_on_the_results": {"notes": ["Within 1.5 eV of the Fermi level the density of states, per eV and atom and averaged over about 0.1 eV, is highest (1.64) at −1.05 eV. Within 1.5 eV of the Fermi level it is lowest (0.28) at the upper end of that range."]}, "run_times": {"this_property": ["Our DFT code, r²SCAN single point with density of states (9 atoms, 600 k-points, 3,888-point k-mesh for the density of states, spin-polarised): 2.3 min on 16 vCPUs (AMD EPYC)."]}}